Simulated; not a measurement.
{"formula": "Y5ScN6", "space_group": "C2/m", "property": "lattice thermal conductivity", "of": {"temperature_K": 600}, "method": {"name": "the phonons' Boltzmann equation with three-phonon, four-phonon and isotope scattering, and wave-like tunnelling between branches, on forces from r²SCAN", "program": "The DFT code, phono3py 4.13 and FourPhonon 1.3, with our own scripts for the force constants", "known_error": "In our test of r²SCAN near 300 K on 7 crystals with such strongly damped phonons, it was typically a factor of 1.4 from the measured value, and mostly too low."}, "notes": ["Y and Sc are ordered here on sites with like surroundings, over which a real sample may mix them at random. The conductivity is the ordered model's. Scattering by disorder is left out, so the disordered alloy's may be several times lower, above all where it mixes unlike masses.", "The conductivity is a mean over directions, for the perfect lattice as it is at 0 K, whether or not that survives to this temperature.", "The force constants were fitted to the forces in 118 randomly displaced supercells, with Born charges found by perturbation theory with r²SCAN.", "The strongest bonds set the cubic forces' share, which says little of a loosely held atom.", "The carriers' medians are weighted by the heat that each mode carries, and that of the free path needn't be the product of the other two. These medians follow whichever modes still carry the heat, so more scattering can raise them.", "Branches are counted from the lowest at each wavevector.", "The phonons' mesh has 810 wavevectors, and a listed mode's share of the heat is that of all its equivalent wavevectors together. The modes nearest Γ also stand for the longer waves that the mesh misses, so their shares, and those of the lowest frequencies, depend on the mesh. The four-phonon rates are sampled at random, so the lifetime and share of a mode that is scattered mostly that way can be far off.", "Tunnelling between branches is in the conductivity, and is left out of the shares of the heat and of the medians.", "The grains' walls are taken to scatter every phonon. The values by axis within one grain have the bulk crystal's tunnelling.", "This cell is nearly made up of copies of a smaller one, whose branches it folds together, so tunnelling's share isn't settled. In our test, on structures that a learned potential relaxed and with its forces, practically pure MgO, Si and AlN in cells of 16 to 64 atoms got 11 to 25% less conductivity than in their own cells, and up to 22% of it counted as tunnelling, against under 1%.", "An element's sites are numbered in the order in which the structure lists them.", "Wavevectors q are in the reciprocal axes of the conventional cell. After ≡ comes the shortest equivalent one."], "caution": "Some of these results are doubtful; see the notes after them.", "structure": {"cell": {"a": 5.923, "b": 10.26, "c": 5.92, "beta": 109.47}, "sites": [["Y", "2a", 0, 0, 0], ["Y", "4g", 0, 0.335, 0], ["Y", "4h", 0, 0.1669, 0.5], ["Sc", "2d", 0, 0.5, 0.5], ["N", "4i", 0.2568, 0, 0.7452], ["N", "8j", 0.2443, 0.3375, 0.7455]], "relaxed_in": "r²SCAN", "starting_structure": "a calculated one from the Alexandria database"}, "values": {"conductivity_W_per_m_K": 3.8, "conductivity_by_axis_W_per_m_K": {"a": 3.8, "b": 3.8, "c": 3.7}, "isotopically_pure_conductivity_W_per_m_K": 3.8, "conductivity_in_100_nm_grains_W_per_m_K": 3.1, "conductivity_by_axis_within_one_100_nm_grain_W_per_m_K": {"a": 3.2, "b": 3.0, "c": 3.1}, "frequency_below_which_heat_is_carried_in_100_nm_grains_cm-1": {"50%": 108, "90%": 362}, "percent_of_heat_by_the_lowest_three_branches_in_100_nm_grains": 64, "lattice_thermal_diffusivity_mm2_per_s": 1.4, "isochoric_heat_capacity_MJ_per_m3_K": 2.78, "heat_carriers": {"median_free_path_nm": 13, "median_speed_km_per_s": 4.0, "median_lifetime_ps": 2.9, "percent_of_heat_capacity_that_carries_half_the_heat": 0.69}, "frequency_below_which_heat_is_carried_cm-1": {"50%": 89, "90%": 283}, "percent_of_heat_by_frequency_cm-1": {"0 to 50": 18, "50 to 100": 38, "100 to 150": 19, "150 to 200": 6, "200 to 250": 6, "250 to 300": 3, "300 to 350": 1, "350 to 400": 3, "400 to 450": 2, "over 450": 4}, "percent_of_heat_by_branch": {"1": 14, "2": 34, "3": 24, "4": 1, "5": 1, "6": 1, "7 to 36": 25}, "modes_that_carry_the_most_heat": [{"branch": 2, "at": "q = (0, 1/5, 0)", "equivalent_wavevectors": 2, "frequency_cm-1": 31, "speed_km_per_s": 4.6, "lifetime_ps": 46, "percent_of_heat": 3.8}, {"branch": 3, "at": "q = (1/9, 0, 0)", "equivalent_wavevectors": 2, "frequency_cm-1": 52, "speed_km_per_s": 7.8, "lifetime_ps": 14, "percent_of_heat": 3.2}, {"branch": 3, "at": "q = (0, 0, 1/9)", "equivalent_wavevectors": 2, "frequency_cm-1": 52, "speed_km_per_s": 7.8, "lifetime_ps": 13, "percent_of_heat": 2.9}, {"branch": 2, "at": "q = (0, 1/5, 1/9)", "equivalent_wavevectors": 4, "frequency_cm-1": 44, "speed_km_per_s": 4.5, "lifetime_ps": 19, "percent_of_heat": 2.5}, {"branch": 2, "at": "q = (1/9, 1/5, 0)", "equivalent_wavevectors": 4, "frequency_cm-1": 44, "speed_km_per_s": 4.5, "lifetime_ps": 19, "percent_of_heat": 2.4}, {"branch": 2, "at": "q = (1/9, 0, −1/9)", "equivalent_wavevectors": 2, "frequency_cm-1": 37, "speed_km_per_s": 4.6, "lifetime_ps": 30, "percent_of_heat": 2.4}, {"branch": 3, "at": "q = (0, 1/5, 0)", "equivalent_wavevectors": 2, "frequency_cm-1": 51, "speed_km_per_s": 7.7, "lifetime_ps": 10, "percent_of_heat": 2.3}, {"branch": 3, "at": "q = (1/9, 1/5, −1/9)", "equivalent_wavevectors": 4, "frequency_cm-1": 78, "speed_km_per_s": 7.6, "lifetime_ps": 5.9, "percent_of_heat": 2.2}], "heat_capacity_weighted_anharmonic_linewidth_percent_of_frequency": 7.2, "cubic_forces_at_classical_thermal_displacements_percent_of_harmonic": 15, "four_phonon_percent_of_heat_carrying_phonons_scattering": 25, "tunnelling_percent_of_conductivity": null}, "ground_state": {"method": "r²SCAN", "program": "dft", "energy_above_hull_meV_per_atom": 35, "magnetic_order": "none"}, "notes_on_the_results": {"notes": ["The conductivity would be 30% higher without four-phonon scattering, and unchanged in the relaxation-time approximation.", "Our own correction for the longest sound waves, which phono3py's mesh samples poorly, gives 11% of the conductivity.", "Tunnelling isn't calculated again for the mean values without four-phonon scattering, with one isotope of each element and in grains, but is held at 0.84 W/(m K).", "By the fitted force constants, the lowest optical mode at Γ is 121 cm⁻¹, with 43% of its kinetic energy on N (41% on N2), 42% on Sc and 14% on Y; and the lowest mode of the waves that double the cell, at the zone-boundary point q = (1, 0, 0) ≡ (0, 1, 0), is 99 cm⁻¹, with 62% of its kinetic energy on Y (32% on Y1 and 15% on Y2) and 34% on Sc.", "At 600 K its phonons are strongly damped. Heat then also shifts their frequencies, which is left out, and can change the value by a third or more.", "A separate calculation of its harmonic spectrum, by frozen waves, found no imaginary mode at its own wavevectors.", "The remaining notes are on the crystal's structure and ground state.", "At its size, the gap in r²SCAN is typically 20 to 40% too narrow, by our tests, and can be under half the real one."]}, "run_times": {"this_property": ["Drawing of randomly displaced supercells: 1 s on 4 vCPUs (AMD EPYC).", "r²SCAN single point, 98 runs: from 7 s (48 atoms, 9 k-points) to 22 s (60 atoms, 16 k-points) on 16 vCPUs, summing to 23 min.", "r²SCAN single point, 24 runs: from 17 s (36 atoms, 9 k-points) to 26 s (48 atoms, 2×2×2 k-mesh) on 4 vCPUs (AMD EPYC), summing to 8.6 min.", "r²SCAN DFPT permittivity and Born charges with their ground state (12 atoms, 135 k-points, 525-point k-mesh for the density and further k-points of its own for the field's response): 82 s on 16 vCPUs (AMD EPYC).", "phono3py and FourPhonon, phonon Boltzmann transport with three-phonon scattering and randomly sampled four-phonon processes, after a fit of force constants to given forces (12 atoms, 810 three-phonon q-points): 6.5 min on 16 vCPUs (Intel Xeon).", "Together these used 8.7 vCPU-hours."]}}